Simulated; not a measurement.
{"step": "Si3H8* → SiH3SiH2SiH2* + H*", "covered_by": "PF3*, 2 in the cell, or 1.8 a nm²", "face": "CoSi₂(111)", "about": "Part of a network of reactions for the thermal atomic layer deposition of CoSi2 on itself. The slab was cut from the crystal at rev-vdW-DF2's lattice (a = 5.349 Å), and is 10.7 Å thick, with its lowest 50% of atoms held and Si outermost. In rev-vdW-DF2 it had the lowest surface energy of 18 endings of 9 low-index faces that aren't polar, each in its smallest cell, at chemical potentials midway between those of the film's equilibria with its two neighbouring solids. In rev-vdW-DF2's tests of this slab with Cl, CO and an adatom, a finer k-mesh than the energies' moved an energy of adsorption by up to 0.02 eV (1.6%), a wider cell (where the site was the same) by 0.01 eV (1.2%), and more held layers by 0.09 eV (7.5%), where the percentages are of those energies' mean size.", "method": "Plane-wave PAW DFT in our DFT code. rev-vdW-DF2 made the structures and vibrations, from starts that learned potentials proposed, and r²SCAN+rVV10, optB88-vdW and RPBE are single points on those structures. optB88-vdW is close kin to rev-vdW-DF2, so their agreement shows little. RPBE has no dispersion, so it binds large fragments too weakly, to the slab and to each other. A star marks what is adsorbed. Energies are electronic, with no zero-point energy unless they say so. PET-MAD ran with D3 dispersion. The slab is Co36Si72, with its lowest 54 atoms held, in a cell of 1.12 nm² by 30 Å, with a dipole correction. Its k-mesh is 2×2 shifted for structures and 3×3 shifted for energies, which are extrapolated from a Gaussian smearing of 0.2 eV. Each energy had a search for lower electronic states. rev-vdW-DF2's also tested for a magnet, and the other methods have spin only where it found one. In a bond or a structure the slab's atoms are marked (s) and the layer's (l), and z is from the slab's highest atom under the layer alone. Atoms count as bonded within 1.22 times the sum of their covalent radii plus 0.1 Å, and hollows of different stacking aren't told apart. Wavenumbers are with the slab held still, so by the reduced mass the stretch of a bond to one of its atoms is too low, by up to about half where that atom is much the lighter. The layer is held still too, so the stretch of a heavy atom's bond to one of its light atoms can be several times too low. The layer's copies are spectators, and whatever the equation names is added to them. Every structure has that same count, which stay whole on the slab but are arranged anew, and its energy is taken against the layer alone, as its own search arranged it, which needn't be the lowest way. What is added can squeeze the spectators into the rest of a small cell, which can cost more than on a wide face at this coverage. Only a metal atom that is added, bare or in a complex, may bond to spectators, and not if one of its ligands is their like. Any other bond to one counts as another species, and so as another step. Whether such a layer would form, or last at a process's temperature, isn't tested here. Each reactant and product is at its lowest found, in a cell of its own with the whole layer. But Si3H8* was sought by landing the free molecule, so a lower form may lie behind a barrier. A path may pass through such a form, and the values still count from the given one.", "the_layer_alone_in_rev-vdW-DF2": {"copies_by_their_bonds": {"P to 1 Co": 2}}, "search": "The learned potential PET-MAD began 18 scans and 40 guesses with the bonds half made, tried tops in 128 further arrangements of the spectators, and refined the lowest. DFT tried 3 of its lowest paths, and a lower one may exist. Moves between sites, of the spectators too, are taken to be faster than the step.", "known_errors": ["Against 15 barriers of small molecules on Ru, Rh, Ir and NiAl, derived from measurements (three are those of functionals that match molecular beams, one of them RPBE), the mean absolute error was 0.41 eV (46% of the mean size) in rev-vdW-DF2, 0.50 (55%) in r²SCAN+rVV10, 0.35 (39%) in optB88-vdW and 0.16 (18%) in RPBE. On average rev-vdW-DF2 put the 7 from the gas 0.56 eV (77%) too low, the 5 splittings on the surface 0.29 eV (31%) too low and the 3 recombinations 0.28 eV (22%) too high. In rev-vdW-DF2, 29 differences between them of over 0.2 eV (0.87 on average) were 58% off, and 86% had the right sign. So rev-vdW-DF2 missed our pass mark (0.2 eV and 25%, with differences under 50% off and 85% right in sign). RPBE met it. Trends between faces are barely tested. No measured case had a halogen, a precursor or a large ligand, or was on Mo or a silicide.", "That check is of clean faces. Among spectators only two values were checked, water's binding among O on Ru and CO's barrier to burning among O on Rh (with 0.44 of a layer, against the measured 0.5), and the mean absolute error was 0.18 eV (20% of the mean size) in rev-vdW-DF2, 0.33 (37%) in r²SCAN+rVV10, 0.18 (21%) in optB88-vdW and 0.27 (30%) in RPBE. These are too few for a pass.", "A lower arrangement may exist. A fragment that is no step's reactant has seldom had such a start.", "Of 161 random states and tops on covered faces, a search twice as long from another seed found one lower by over 0.1 eV for 29 (18%), by 1.12 eV at most, and only a higher one for 25. It found one for 1 of the 2 that had none.", "In 14 random cases with no spin in the narrower cells, VASP's r²SCAN+rVV10 gave the saddles' heights over their two ends within 0.008 eV of this program's on average (1.0% of their mean size), and 0.04 eV at worst."], "outcome": "The top is a saddle that was converged on DFT's forces, with a negative curvature along its mode. DFT relaxations from its two sides gave the structures before and after it. Those could stop at 0.05 eV/Å, so either may be a shelf and no true minimum.", "top_above_the_reactants_eV": {"covered": {"rev-vdW-DF2": 0.53, "r²SCAN+rVV10": 0.4, "optB88-vdW": 0.64, "RPBE": 0.71, "range": "0.31 eV, 54% of their mean size (0.24 eV without RPBE)"}, "clean": {"rev-vdW-DF2": 0.32, "r²SCAN+rVV10": 0.22, "optB88-vdW": 0.37, "RPBE": 0.37}}, "top_above_the_free_molecule_eV": {"covered": {"rev-vdW-DF2": -0.08, "r²SCAN+rVV10": -0.18, "optB88-vdW": -0.12, "RPBE": 1.01, "range": "1.19 eV, 342% of their mean size (0.10 eV without RPBE)", "signs": "differ, but only by RPBE's"}, "clean": {"rev-vdW-DF2": -0.2, "r²SCAN+rVV10": -0.28, "optB88-vdW": -0.26, "RPBE": 0.66}}, "top_above_the_products_eV": {"covered": {"rev-vdW-DF2": 1.32, "r²SCAN+rVV10": 1.64, "optB88-vdW": 1.19, "RPBE": 1.36, "range": "0.45 eV, 33% of their mean size (0.45 eV without RPBE)"}, "clean": {"rev-vdW-DF2": 1.35, "r²SCAN+rVV10": 1.53, "optB88-vdW": 1.21, "RPBE": 1.21}}, "reaction_energy_eV": {"covered": {"rev-vdW-DF2": -0.8, "r²SCAN+rVV10": -1.24, "optB88-vdW": -0.55, "RPBE": -0.65, "range": "0.69 eV, 85% of their mean size (0.69 eV without RPBE)", "signs": "agree"}, "clean": {"rev-vdW-DF2": -1.03, "r²SCAN+rVV10": -1.3, "optB88-vdW": -0.84, "RPBE": -0.84}}, "rise_of_the_top_from_the_clean_face_eV": {"rev-vdW-DF2": 0.12, "r²SCAN+rVV10": 0.1, "optB88-vdW": 0.14, "RPBE": 0.35, "range": "0.25 eV, 141% of their mean size (0.04 eV without RPBE)", "signs": "agree"}, "rates": {"about": "By transition-state theory, at kT/h over the highest in free energy of the top and the two sides, with no tunnelling, diffusion or count of equivalent paths. Where two fragments meet, a constant is per site, and is to be multiplied by both coverages. The adsorbate's atoms vibrate harmonically on a rigid slab, with imaginary modes and those under 50 cm⁻¹ raised to that, which understates the entropy of what is loosely bound. They leave out the layer's own vibrations and the entropy of its arrangements.", "°C": [200, 300, 400], "forward": {"rev-vdW-DF2_zero_point_change_to_the_top_eV": -0.06, "rev-vdW-DF2_prefactor_over_the_top_at_300_°C_per_s": "7.4e+11", "log10_rate_constant_per_s": {"rev-vdW-DF2": [6.9, 7.8, 8.4], "r²SCAN+rVV10": [8.3, 8.9, 9.4], "optB88-vdW": [5.7, 6.8, 7.6], "RPBE": [5.0, 6.2, 7.0], "range": [3.3, 2.7, 2.4], "range_without_RPBE": [2.6, 2.1, 1.8]}}, "backward": {"rev-vdW-DF2_zero_point_change_to_the_top_eV": -0.03, "rev-vdW-DF2_prefactor_over_the_top_at_300_°C_per_s": "1.6e+13", "log10_rate_constant_per_s": {"rev-vdW-DF2": [-0.7, 1.8, 3.6], "r²SCAN+rVV10": [-4.0, -1.0, 1.2], "optB88-vdW": [0.7, 2.9, 4.5], "RPBE": [-1.1, 1.5, 3.3], "range": [4.7, 3.9, 3.3], "range_without_RPBE": [4.7, 3.9, 3.3]}}, "from_the_gas": {"about": "Of an ideal gas that is trapped at every collision, and then either leaves or takes this step, on 15 sites a nm². It assumes a free way to where the path begins, which may be a ready hole in the layer, so the real chance may be orders of magnitude lower.", "collisions_per_site_and_s_at_10_Pa": [8400.0, 7600.0, 7000.0], "log10_chance_per_collision_if_the_way_in_is_free": {"rev-vdW-DF2": [-3.6, -3.6, -3.6], "r²SCAN+rVV10": [-2.5, -2.8, -2.9], "optB88-vdW": [-3.2, -3.3, -3.4], "RPBE": [-15.2, -13.3, -11.8], "range": [12.7, 10.5, 8.9], "range_without_RPBE": [1.1, 0.8, 0.7]}}}, "in_rev-vdW-DF2": {"apart": {"Si3H8*": "it lies clear of the slab", "H*": "H to 1 Co and 1 Si", "SiH3SiH2SiH2*": "Si to 1 Co and 1 Si; H to 1 Si"}, "along_the_path": {"before": {"eV_against_the_top_on_the_structures_mesh": -0.52, "parting_Si8–H11_Å": 1.49, "bonded": "it lies clear of the slab"}, "top": {"eV_against_the_top_on_the_structures_mesh": 0.0, "parting_Si8–H11_Å": 1.8, "bonded": "Si to 1 Si; H to 1 Si"}, "after": {"eV_against_the_top_on_the_structures_mesh": -0.91, "parting_Si8–H11_Å": 2.82, "bonded": "Si to 1 Si; H to 1 Co and 1 Si"}}, "at_the_top": {"bonds_to_the_slab_Å": {"Si8–Si(s)": [2.57], "H11–Si(s)": [1.65]}, "own_bonds_Å": {"Si1–H2": 1.5, "Si1–H3": 1.5, "Si1–H4": 1.49, "Si1–Si5": 2.35, "Si5–H6": 1.5, "Si5–H7": 1.5, "Si5–Si8": 2.35, "Si8–H9": 1.5, "Si8–H10": 1.5, "Si8–H11": 1.8}, "bader_charge_e": -0.21, "bader_charges_e": {"Si1": 2.0, "Si5": 1.33, "Si8": 1.52}, "work_function_eV": {"the_layer_alone": 5.28, "with_it": 4.91}, "wavenumbers_cm-1": "640i 40 48 62 75 99 126 129 259 347 373 429 439 480 509 549 597 638 663 719 835 879 895 899 910 1448 2081 2114 2125 2129 2146 2148 2166", "to_the_nearest_spectators_Å": ["H10–F(l) 2.52", "Si1–F(l) 4.05"], "structure_Å": "Si1 0.00 0.00 3.50; H2 0.50 -0.60 4.78; H3 0.74 -0.64 2.36; H4 0.26 1.47 3.50; Si5 -2.31 -0.45 3.36; H6 -3.06 0.54 2.53; H7 -2.90 -0.43 4.74; Si8 -2.69 -2.59 2.47; H9 -1.45 -3.41 2.29; H10 -3.65 -3.40 3.29; H11 -4.00 -2.13 1.32; Si(s) -3.23 -2.65 -0.04; F(l) -5.96 -4.14 2.62; F(l) 3.12 2.41 2.60"}}, "notes": ["On the clean face, the saddle's mode hardly changes the reacting Si–H distance, so it's mainly another motion, such as a turn, a slide or an approach to the slab.", "The two faces' tops are bound in unlike ways, so their difference includes a change of path.", "In RPBE the reactant lies above the free molecule at this structure, so barriers and rates from that state mean little there."], "doubts": ["Some of these results are doubtful; see the notes after them."], "notes_on_the_results": {"doubts": ["SiH3SiH2SiH2* on the clean face has a pose 0.38 eV lower in rev-vdW-DF2 that counts as broken, though its Si–H distance is only 2.06 Å, so its energy depends on where a bond is taken to end.", "In rev-vdW-DF2 2 of 4 starts of SiH3SiH2SiH2* on the clean face didn't stay as they were. The lowest of those became SiH3SiHSiH2* + H*, 0.38 eV below the given state, which may be short-lived."]}, "run_times": ["a search for a fragment's layers with the learned potential PET-MAD (144 atoms): 6,274 s on 16 vCPUs (AMD EPYC).", "anneals by molecular dynamics, and relaxations with a learned potential, and not DFT (116 atoms): 152 s on one shared H100.", "relaxations with a learned potential, and not DFT (116 atoms): 1 s on one shared H100.", "rev-vdW-DF2 relaxation of a slab in our DFT code, 3 runs (116 atoms): 50 to 92 s each on 16 vCPUs (AMD EPYC, Intel Xeon).", "rev-vdW-DF2 single point on a slab in our DFT code, with a search for lower electronic states, 4 runs (116 to 127 atoms): 32 to 1,294 s each on 16 vCPUs (AMD EPYC, Intel Xeon).", "a search for a fragment's poses with the learned potential PET-MAD (119 atoms): 894 s on 16 vCPUs (AMD EPYC).", "a search for a step's saddles with the learned potential PET-MAD, 2 runs (119 to 127 atoms): 3,841 to 4,751 s each on 16 vCPUs (AMD EPYC, Intel Xeon).", "a search for a fragment's poses among spectators with the learned potential PET-MAD (127 atoms): 823 s on 16 vCPUs (Intel Xeon).", "rev-vdW-DF2 search for a saddle and its ends in our DFT code, with the learned potential PET-MAD choosing the steps (127 atoms): 930 s on 16 vCPUs (AMD EPYC).", "r²SCAN+rVV10 single point on a slab in our DFT code, with a search for lower electronic states, 2 runs (116 to 127 atoms): 381 to 388 s each on 16 vCPUs (AMD EPYC, Intel Xeon).", "optB88-vdW single point on a slab in our DFT code, with a search for lower electronic states, 2 runs (116 to 127 atoms): 55 to 61 s each on 16 vCPUs (AMD EPYC).", "RPBE single point on a slab in our DFT code, with a search for lower electronic states, 2 runs (116 to 127 atoms): 74 to 110 s each on 16 vCPUs (AMD EPYC, Intel Xeon).", "rev-vdW-DF2 force constants of an adsorbate by finite differences in our DFT code, 2 runs (127 atoms): 1,470 to 1,576 s each on 16 vCPUs (Intel Xeon)."]}